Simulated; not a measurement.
{"formula": "Cu2O", "space_group": "Fd-3m", "property": "dielectric response", "method": {"name": "r²SCAN perturbation theory, at 0 K", "program": "dft", "known_error": "In our tests against measurements, in r²SCAN, electronic permittivities under 5, in transition metals' compounds, were typically 10% off (4 crystals), and static ones under 20 were 4% off (85, mostly measured at room temperature)."}, "notes": ["In our tests on crystals that have gaps under 1.5 eV and no Pb or Bi, the electronic permittivity was up to 40% off.", "Our six compounds of Cu had electronic permittivities 15 to 38% too high.", "The indices and the reflectance, at normal incidence, hold well below the gap and above the vibrations, and the polarisability is by Clausius and Mossotti's relation.", "Tensors have x along a and y in the plane of a and b, and a Born tensor is that of the atom at its site's listed position, with a row for each direction of the field.", "The listed frequencies are harmonic, at Γ and transverse, with each degenerate set given once. Stability away from Γ wasn't calculated.", "The remaining notes are on the crystal's structure and ground state.", "r²SCAN binds monovalent Cu in oxides too weakly against divalent Cu and the metal, by about 0.1 eV for each Cu atom in our test against measurement. So it makes Cu₂O unstable against CuO and Cu, though the real one is stable.", "r²SCAN puts Cu's and Ag's filled d levels too high, so such a compound's gap is typically 0.8 to 1.5 eV too narrow, and can close."], "caution": "Some of these results are doubtful; see the notes after them.", "structure": {"origin_choice": 2, "cell": {"a": 8.374}, "sites": [["Cu", "16c", 0, 0, 0], ["O", "8a", 0.125, 0.125, 0.125]], "relaxed_in": "r²SCAN", "starting_structure": "a calculated one from the Open Quantum Materials Database"}, "values": {"static_permittivity": 3.32, "electronic_permittivity": 3.21, "ionic_permittivity": 0.11, "refractive_index": 1.79, "principal_refractive_indices": [1.793, 1.793, 1.793], "birefringence": 0.0, "reflectance_below_the_gap": 0.081, "electronic_polarisability_Å3_per_formula_unit": 7.44, "static_permittivity_tensor": [[3.32, 0, 0], [0, 3.32, 0], [0, 0, 3.32]], "electronic_permittivity_tensor": [[3.21, 0, 0], [0, 3.21, 0], [0, 0, 3.21]], "born_charges_e": [{"site": "Cu", "mean": 0.41, "tensor": [[0.41, 0.46, 0.46], [0.46, 0.41, 0.46], [0.46, 0.46, 0.41]]}, {"site": "O", "mean": -0.81}], "infrared_active_frequencies_cm-1": [143, 691], "permittivity_that_each_adds": [0.03, 0.08], "other_optical_frequencies_cm-1": [103, 117, 377, 573], "highest_polar_longitudinal_frequency_cm-1": 699}, "measured": ["Measured on Cu2O (Pn-3m): electronic permittivity 6.2 (298 K).", "Measured on Cu2O (phase not stated): electronic permittivity 6.46 (at 5 K or lower).", "Measured on Cu2O (Pn-3m): electronic permittivity 6.25.", "Measured on Cu2O (cuprite, Pn-3m): highest zone-centre phonon 605 cm⁻¹ (single crystal, infrared reflectance with Kramers-Kronig transformation).", "Measured on Cu2O (cuprite, Pn-3m): refractive index 2.849 (298 K, red light).", "Measured on Cu2O (cuprite, Pn-3m): refractive index 2.849 (red light).", "Measured on Cu2O (cuprite, Pn-3m): refractive index 2.848 (single crystal, at 589 nm).", "Measured on Cu2O (Pn-3m): static permittivity 7.5.", "Measured on Cu2O (Pn-3m): static permittivity 7.6.", "Measured on Cu2O (cuprite, Pn-3m): static permittivity 7.6 (at 1 MHz)."], "ground_state": {"method": "r²SCAN", "program": "dft", "energy_above_hull_meV_per_atom": 241, "magnetic_order": "none"}, "notes_on_the_results": {"notes": ["The least direct gap is only 1.28 eV in r²SCAN, whose gaps are usually too narrow, so the electronic permittivity and the figures that follow from it may be too large. In our tests r²SCAN's ε∞ was 7% above measurement in GaAs, but 29% in Cu₂O, whose band edge has d states.", "Of the 0.11 that the ions add to the mean permittivity, 0.08 comes from the vibration at 691 cm⁻¹ (kinetic energy 77% O and 23% Cu) and 0.03 from that at 143 cm⁻¹ (88% Cu and 12% O). The polar vibrations' mean frequency, weighted by what each adds and taken over inverse squares, is 276 cm⁻¹.", "The lowest optical vibration's kinetic energy is 100% Cu, and the highest one's 77% O and 23% Cu.", "The structure's symmetry forbids piezoelectricity.", "The remaining notes are on the crystal's structure and ground state.", "Another structure of this formula, a measured one (COD 9007497) in space group Pn-3m, lies 215 meV per atom below the crystal."]}, "run_times": {"this_property": ["r²SCAN DFPT Γ-point phonons, permittivity and Born charges with their ground state (6 atoms, 6×6×6 k-mesh, further k-points of its own for the field's response): 20 s on 16 vCPUs (AMD EPYC)."]}}